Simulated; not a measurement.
{"formula": "MgZn2S3", "space_group": "Imm2", "property": "point defect", "of": {"defect": "Zn on S's site", "site": ["S", "4d", 0, 0.1716, 0.2585]}, "method": {"name": "HSE06 supercell at one k-point, with the atoms held where r²SCAN left them after a search in PBEsol, and corrected for its size", "program": "VASP 6.6.1, with our DFT code for the band gap and the permittivities, and pydefect 0.10.1 for the correction", "known_error": "This sort of defect wasn't checked systematically, but donors' levels deeper than 0.1 eV were 0.3 eV from measured ones on average, and anion vacancies' 0.5 eV."}, "notes": ["Only the nearest neighbours are listed, so longer bonds may be left out.", "The remaining notes are on the crystal's structure and ground state.", "The gap in r²SCAN is typically 20 to 30% too narrow, by our tests."], "caution": "Some of these results are doubtful; see the notes after them.", "values": {"host_band_gap_eV": 3.69, "stable_charges": [2, 1, 0, -1], "further_charges_may_be_stable": true, "transition_levels": [{"charges": "+2/+1", "above_valence_band_eV": 1.97, "below_conduction_band_eV": 1.72}, {"charges": "+1/0", "above_valence_band_eV": 2.15, "below_conduction_band_eV": 1.54}, {"charges": "0/-1", "above_valence_band_eV": 3.32, "below_conduction_band_eV": 0.38}]}, "structure": {"cell": {"a": 3.869, "b": 11.63, "c": 5.489}, "sites": [["Mg", "2a", 0, 0, 0], ["Zn", "4d", 0, 0.3315, 0.001], ["S", "2b", 0, 0.5, 0.2335], ["S", "4d", 0, 0.1716, 0.2585]], "relaxed_in": "r²SCAN", "starting_structure": "a calculated one from the Alexandria database"}, "ground_state": {"method": "r²SCAN", "program": "our DFT code", "energy_above_hull_meV_per_atom": 21, "magnetic_order": "none"}, "notes_on_the_results": {"notes": ["Charges from +2 to −4 were calculated, in a supercell of 48 atoms whose images lie 9.5 Å apart. There, at one mean-value k-point, away from Γ, VASP relaxed 21 defect structures with PBEsol, and then, with r²SCAN, the best at each charge that the defect held. A relaxation stops, often at its first step in the second functional, once it is predicted to gain under 4 meV more in the first or 8 meV in the second, and that gain is counted. One that runs out of steps may have up to 50 meV left. The size correction (after Kumagai and Oba) uses a static permittivity of 7.7 to 7.9 by axis. Of two sites it is on the one that is lowest at a charge of −4, by 1.25 eV in PBEsol. Its other charges were started only there, and on another site its levels may differ.", "VASP then ran HSE06 on five of the defect's structures and on the perfect cell, with the atoms held. Those are the states that were stable in r²SCAN or might become so, and the hybrid hasn't tested any other charge. The valence-band top is the perfect cell's highest level, moved by r²SCAN's step from its k-point to the true top, and the gap of 3.7 eV is HSE06's by our DFT code.", "As the Fermi level rises through the gap, the defect's charge seems to go from +2 to +1, then 0, then −1. (+2/+1) lies 1.97 eV above the valence-band top and 1.72 eV below the conduction-band bottom. (+1/0) lies 2.15 eV above the valence-band top and 1.54 eV below the conduction-band bottom. (0/−1) lies 3.32 eV above the valence-band top and 0.38 eV below the conduction-band bottom.", "Counting from the valence-band top, the study from r²SCAN's energies, in the same gap, has (+2/+1) at 1.81 eV; (+1/0) at 2.10 eV; (0/−1) at 3.20 eV.", "At a charge of −1, with one unpaired electron and 70% of the atoms' spin on three Zn, it has 3 Zn at 2.36 Å and 1 Mg at 2.65 Å, where S had 3 Zn at 2.34 Å and 1 Mg at 2.45 Å, and lies 0.4 Å off the site, and one Zn atom has moved 0.8 Å off its site. At a charge of 0, it has 3 Zn at 2.33 to 2.45 Å and 1 Mg at 2.70 Å, where S had 3 Zn at 2.34 Å and 1 Mg at 2.45 Å, and lies 0.4 Å off the site, and 2 Zn atoms have moved 0.6 to 0.7 Å off their sites. At a charge of +1, with one unpaired electron and 68% of the atoms' spin on three Zn, it has 3 Zn at 2.46 to 2.72 Å and 1 Mg at 3.01 Å, where S had 3 Zn at 2.34 Å and 1 Mg at 2.45 Å, and lies 0.4 Å off the site. At a charge of +2, it has 3 Zn at 2.74 to 2.78 Å and 1 Mg at 3.16 Å, where S had 3 Zn at 2.34 Å and 1 Mg at 2.45 Å, and lies 0.4 Å off the site.", "The study in r²SCAN has these doubts, which the hybrid hasn't tested. A separate search, for the crystal's doping limits, found this defect lower, with a formation energy at the valence-band top of −1.36 eV at a charge of +4 and −1.01 eV at +3, though perhaps on another site. So a stable charge or a level may be missing or wrong here.", "The charge +1 is stable by only 0.09 eV, which is within this method's error, so it may not be stable at all. HSE06 often makes so wide a gap too narrow, by a few tenths of an eV or, in the widest, by over 2 eV, so levels may lie further from one edge or both than is given, and one just inside the true gap may be missed.", "Another form of this crystal is 4 meV per atom lower, so this one may be unstable to a distortion that this supercell can't hold."]}, "run_times": {"this_property": ["Our DFT code, r²SCAN single point (6 atoms, 72 k-points): 8 s on 4 vCPUs (AMD EPYC).", "Our DFT code, HSE06 single point (6 atoms, 48 k-points): 18 s on 16 vCPUs (AMD EPYC).", "Our DFT code, r²SCAN single point with band energies (6 atoms, 144 k-points, bands at 4 k-points): 8 s on 4 vCPUs (AMD EPYC).", "Our DFT code, r²SCAN DFPT Γ-point phonons, permittivity and Born charges with their ground state (6 atoms, 72 k-points, further k-points of its own for the field's response): 30 s on 4 vCPUs (AMD EPYC).", "pydefect, finite-size charge corrections, 28 runs: 1 to 3 s each on 4 vCPUs, summing to 55 s.", "Its runs, timed or not, include those on the perfect crystal, and the semilocal search for the defect's structures."]}}